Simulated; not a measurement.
{"formula": "Au6Zn8In", "space_group": "R-3", "property": "orbital make-up of the electronic states", "method": {"name": "r²SCAN, with Löwdin's projections of the states", "program": "our DFT code", "known_error": "In our tests on 61 crystals, our DFT code and VASP agreed within 0.05 eV on a centre and 1 point on a share nine times in ten, but another choice of orbitals often changes a share by 10 to 60% of itself, and typically moves a centre by 0.1 eV, or by 0.3 for an early metal's d and 0.7 for a metal's p."}, "notes": ["Our DFT code projects the states on free atoms' orbitals, made orthogonal by Löwdin's method, and our own script averages over energy, so counts and shares are approximate.", "A shell's centre is the mean energy of the middle 80% of its filled states, over all its element's atoms, and its marks are the means around their 10% and 90% points. Its count includes its share of the bonds, so a formally empty shell has one too.", "In our tests against measurement (in arXiv:1505.05245 and arXiv:2007.11150), r²SCAN put the d states of Zn and Cd 1.6 to 3.2 eV too high.", "Energies are from the Fermi level, and states are counted down to −12 eV, or −17 for Zn 3d, In 5s and In 5p. A shell may have gaps between its marks, so its centre is a mean and needn't be a level. Weight in a distant band can pull a mark far out, and the centre too.", "Densities of states are of both spins, and are converged to about 5%, except beside narrow peaks and in dips. Those at the Fermi level are averaged over about 0.1 eV, so beside a steep edge they take in its tail.", "These states are calculated without spin–orbit coupling, which would split Au 5d and In 5p."], "caution": "Some of these results are doubtful; see the notes after them.", "structure": {"cell": {"a": 7.584, "c": 16.07}, "sites": [["Au", "18f", 0.0004, 0.3461, 0.9428], ["Zn", "6c", 0, 0, 0.3338], ["Zn", "18f", 0.0009, 0.6705, 0.8819], ["In", "3a", 0, 0, 0]], "relaxed_in": "r²SCAN", "starting_structure": "a calculated one from the Alexandria database"}, "values": {"filled_shells": {"Au 5d": {"electrons_per_atom": 9.8, "centre_eV": -5.11, "lower_mark_eV": -7.1, "upper_mark_eV": -3.9}, "Zn 3d": {"electrons_per_atom": 10.0, "centre_eV": -7.46, "lower_mark_eV": -7.9, "upper_mark_eV": -6.5}, "In 5s": {"electrons_per_atom": 1.5, "centre_eV": -6.01, "lower_mark_eV": -9.4, "upper_mark_eV": -1.3}, "In 5p": {"electrons_per_atom": 2.9, "centre_eV": -3.83, "lower_mark_eV": -7.9, "upper_mark_eV": -0.5}}, "states_at_the_fermi_level_per_eV_per_atom": 0.3, "mean_states_per_eV_per_atom_in_ranges_from_the_fermi_level": {"−1.5 to 0 eV": 0.3, "−0.3 to 0 eV": 0.32, "0 to 0.3 eV": 0.24, "0 to 1.5 eV": 0.21}, "shares_at_the_fermi_level_percent": {"In 5p": 12, "Au 5d": 7, "In 5s": 2, "Zn 3d": 1, "the rest": 78}, "states_at_the_fermi_level_per_eV_per_atom_of_its_element": {"Au 5d": 0.055, "Zn 3d": 0.006, "In 5s": 0.078, "In 5p": 0.53}}, "ground_state": {"method": "r²SCAN", "program": "our DFT code", "energy_above_hull_meV_per_atom": 22, "magnetic_order": "none"}, "notes_on_the_results": {"notes": ["Within 1.5 eV of the Fermi level the density of states, per eV and atom and averaged over about 0.1 eV, is highest (0.33) at −0.15 eV. Within 1.5 eV of the Fermi level it is lowest (0.18) at +1.15 eV.", "The rest of the states lies in shells that aren't named, such as most elements' outer s, or in no orbital, as between the atoms. At the Fermi level it is so large that the named shells are a poor description. Most metals' empty p shells aren't projected on, so their neighbours' counts and shares take in part of that weight."]}, "run_times": {"this_property": ["Our DFT code, r²SCAN single point with density of states (15 atoms, 6×6×6 k-mesh, 11×11×11 k-mesh for the density of states): 50 s on 16 vCPUs (AMD EPYC)."]}}